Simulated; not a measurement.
{"formula": "HfTiMn2", "space_group": "P4/mmm", "property": "magnetic moments under pressure", "method": {"name": "r²SCAN, from cells of slightly less and more volume with the shape and atoms relaxed, at 0 K", "program": "dft", "known_error": "In our tests of r²SCAN on three strongly magnetic metals, the net moment's fall with pressure was within 12% of the measured one in two of them, but three times too small in YFe₂, and in 29 crystals whose d ln m/d ln V was 1 or more, another meta-GGA found no magnetic order in half, and typically differed by a factor of two in the rest."}, "notes": ["r²SCAN can give V, Cr or Mn moments that are too large, or that the real metal lacks, and may then make it far too soft. In one test, on ten metals in which a third or more of the atoms were of those elements and had at least 1 μB, three bulk moduli were 24 to 43% below the measured ones, and the rest within 18%.", "The values leave out spin–orbit coupling.", "The remaining notes are on the crystal's structure and ground state.", "r²SCAN can give a metal moments that are too large, or that the real one lacks, and can choose the wrong order.", "r²SCAN's large moments on Mn made several metals' volumes over 5% too large in our tests."], "structure": {"cell": {"a": 3.193, "c": 6.416}, "sites": [["Hf", "1a", 0, 0, 0], ["Ti", "1b", 0, 0, 0.5], ["Mn", "2h", 0.5, 0.5, 0.2771]], "relaxed_in": "r²SCAN", "starting_structure": "a calculated one from the Alexandria database"}, "values": {"log_moment_slope_with_log_volume": 1.29, "hydrostatic_bulk_modulus_GPa": 75.6}, "ground_state": {"method": "r²SCAN", "program": "dft", "energy_above_hull_meV_per_atom": 78, "magnetic_order": "ferrimagnetic"}, "notes_on_the_results": {"notes": ["With 2% less and more volume (steps of 0.02 in ln V), and the shape and atoms relaxed, in the same magnetic order, the pressure changes by +1.54 and −1.48 GPa, which is a bulk modulus of 75.6 GPa. Each 1% of volume changes a by 0.41% and c by 0.18%.", "The integral of the spin density's size, which is 2.21 μB per atom, changes by −2.70% when squeezed and by +2.46% when stretched, so d ln m/d ln V is 1.29. The net moment changes by −0.167 and +0.150 μB per formula unit."]}, "run_times": {"this_property": ["r²SCAN relaxation in a fixed cell, 7 runs (4 atoms, 3,150 k-points, spin-polarised): from 11 s (1 step) to 32 s (3 steps) on 16 vCPUs, summing to 2.3 min."]}}